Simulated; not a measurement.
{"formula": "GaAl(BO3)2", "space_group": "R-3", "property": "surface energy and band edges", "of": {"face": "(0 1 -1 2)", "termination": "half a plane of B2O2, with 2 O at 1.01 Å beneath it as cut"}, "method": {"name": "r²SCAN on a slab, with HSE06 for the band edges that are marked so", "program": "dft", "known_error": "In our tests on ten faces, ionisation energies were on average 0.4 eV off in HSE06 and 0.8 in r²SCAN, and up to 1.1 and 1.7 too low (MgO), and seven faces' affinities 0.3 and 0.4 eV off on average, and up to 0.9 and 1.2; the surface energy is untested."}, "notes": ["The band edges are the crystal's own, and leave out the face's states in the gap.", "The cut leaves half of one plane on each side, and a face that ends in a whole plane can have very different values.", "The cut breaks 8.3 B–O (1.38 Å) and 8.3 Ga–O (2.00 Å) bonds per nm², for the two new faces together.", "The slab is bare and stoichiometric. A learned potential (PET-OMat) chose its cut and starting positions, from which r²SCAN relaxed it, with its middle held. A reconstruction may have been missed.", "The remaining notes are on the crystal's structure and ground state.", "The gap in r²SCAN is typically 20 to 30% too narrow, by our tests."], "caution": "Some of these results are doubtful; see the notes after them.", "values": {"surface_energy_J_per_m2": 1.31, "ionisation_energy_eV": 8.85, "electron_affinity_eV": 2.99, "ionisation_energy_hse06_eV": 9.7, "electron_affinity_hse06_eV": 2.65, "gap_at_face_eV": 4.39, "filled_surface_states_above_valence_top_eV": 0.76, "empty_surface_states_below_conduction_bottom_eV": 0.71, "tensile_surface_stress_averaged_over_directions_N_per_m": 2.0, "outer_atoms_move_out_from_slab_middle_A": {"O": -0.14, "B": -0.54}}, "structure": {"cell": {"a": 4.519, "c": 13.97}, "sites": [["Ga", "3a", 0, 0, 0], ["Al", "3b", 0, 0, 0.5], ["B", "6c", 0, 0, 0.2482], ["O", "18f", 0.0094, 0.3092, 0.2482]], "relaxed_in": "r²SCAN", "starting_structure": "a calculated one from the Alexandria database", "slab": {"atoms": 50, "thickness_A": 17.1, "surface_cell": {"a": 4.52, "b": 5.34, "gamma": 90.0}}}, "ground_state": {"method": "r²SCAN", "program": "dft", "energy_above_hull_meV_per_atom": 0, "magnetic_order": "none"}, "notes_on_the_results": {"notes": ["Relaxing forms new B–O bonds of 1.44 Å in place of severed ones.", "The face's states suggest that broken B–O bonds are left dangling, and a face that rebonds can have a far lower energy and other band edges.", "Another cut of this face gives 1.31 J/m²."]}, "run_times": {"this_property": ["The learned potential PET-OMat, first guess at the structure, which DFT may not use (10 atoms): 10 s on 4 vCPUs (Intel Xeon).", "The learned potential PET-OMat, screening and relaxations of candidate slabs, 3 runs (at most 128 atoms): from 2.4 min (1 face) to 10 min (13 faces) on 16 vCPUs (AMD EPYC), summing to 15 min.", "r²SCAN relaxation in a fixed cell, 8 runs (cell with vacuum): from 9 s (40 atoms, 12 k-points, 5 steps) to 22 s (100 atoms, 6 k-points, 6 steps) on 16 vCPUs (AMD EPYC), summing to 2.0 min.", "r²SCAN single point, 9 runs (cell with vacuum): from 7 s (30 atoms, 20 k-points) to 24 s (100 atoms, 12 k-points) on 16 vCPUs, summing to 2.1 min.", "r²SCAN single point, 6 runs: from 6 s (10 atoms, 150 k-points) to 11 s (40 atoms, 6 k-points, cell with vacuum) on 4 vCPUs (AMD EPYC), summing to 49 s.", "r²SCAN single point with band energies, 4 runs (cell with vacuum): from 30 s (60 atoms, 15 k-points, bands at 29 k-points) to 69 s (100 atoms, 12 k-points, bands at 29 k-points) on 16 vCPUs, summing to 3.3 min.", "r²SCAN single point with band energies, 2 runs (10 atoms, bands at 1 k-point): 5 s (4×4×4 k-mesh) and 5 s (98 k-points) on 4 vCPUs (AMD EPYC).", "HSE06 single point (10 atoms, 4×4×4 k-mesh): 7 s on 16 vCPUs (AMD EPYC).", "HSE06 single point, 4 runs (cell with vacuum): from 21 s (30 atoms, 9 k-points) to 60 s (60 atoms, 6 k-points) on 16 vCPUs, summing to 2.2 min.", "Together these used 6.7 vCPU-hours.", "These runs were for 4 cuts of its faces together."]}}